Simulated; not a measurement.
{"formula": "Zn8In", "space_group": "I4/mmm", "property": "relaxed structure and formation energy", "method": {"name": "r²SCAN", "program": "dft", "known_error": "On alloys and other crystals with few anions or none in our tests, it missed measured formation enthalpies by 0.05 eV per atom and volumes by 1.5% on average. Its competing phases and elements may have used any of our builds. Put on one zero, their energies agreed within 0.13 meV per atom in nine of ten, but about one magnetic run in fifty ended in another state."}, "notes": ["A learned potential took the relaxation's first steps, and DFT finished it. No distortion of lower symmetry was looked for, except any that an order of spins or orbitals brings, so the crystal may be unstable against one.", "The hull is built from a list of measured and predicted phases of these elements, in the same method. Most of those were relaxed by a learned potential and then loosely by DFT, which in a few left the potential's cell as it was.", "The states at the Fermi level are averaged over about 0.1 eV.", "A label such as Zn1 counts that element's sites, in the structure's order.", "The formation energy is relative to hcp Zn and tetragonal In.", "Our list of phases has no other structure of this formula, so none was compared."], "caution": "Some of these results are doubtful; see the notes after them.", "structure": {"cell": {"a": 8.426, "c": 3.962}, "sites": [["Zn", "8h", 0.3236, 0.3236, 0], ["Zn", "8i", 0.3417, 0, 0], ["In", "2a", 0, 0, 0]], "relaxed_in": "r²SCAN", "before_relaxation": {"source": "a calculated one from the Alexandria database", "space_group": "I4/mmm", "cell": {"a": 8.571, "c": 4.035}, "sites": [["Zn", "8h", 0.324, 0.324, 0], ["Zn", "8i", 0.3414, 0, 0], ["In", "2a", 0, 0, 0]]}}, "values": {"formation_energy_eV_per_atom": 0.072, "energy_above_hull_meV_per_atom": 74, "cohesive_energy_eV_per_atom": 1.5, "band_gap_eV": 0.0, "states_at_fermi_level_per_eV_per_atom": 0.28, "unenhanced_sommerfeld_coefficient_mJ_per_K2_per_mol_of_atoms": 0.66, "density_g_per_cm3": 7.53, "volume_Å3_per_atom": 15.63, "magnetic_order": "none", "dimensions_of_bonding": 3, "is_polar": false, "nearest_neighbours_Å": {"Zn–Zn": 2.65, "Zn–In": 2.88}, "neighbours": {"Zn1": "10 Zn at 2.65 to 2.97 Å and 2 In at 2.89 Å [cuboctahedron]", "Zn2": "11 Zn at 2.67 to 2.84 Å and 1 In at 2.88 Å [cuboctahedron]", "In": "12 Zn (4 at 2.88 and 8 at 2.89 Å) [cuboctahedron]"}, "shortest_distances_of_other_pairs_Å": {"In–In": 3.96}, "lowest_mixture_of_other_formulas": [{"formula": "Zn", "share_of_atoms": 0.833}, {"formula": "ZnIn2", "space_group": "Fm-3m", "share_of_atoms": 0.167, "formation_energy_eV_per_atom": -0.011, "structure_is_from": "Alexandria"}], "energy_above_that_mixture_meV_per_atom": 74}, "notes_on_the_results": {"notes": ["In a separate calculation of its elastic constants at 0 K, a strain lowered the structure's energy, so it came out mechanically unstable. These values are for it undistorted.", "No lower state came from starting with parallel spins."]}, "run_times": {"relaxation_and_ground_state": ["The learned potential PET-MAD, first guess at the structure, which DFT may not use (9 atoms): 11 s on 4 vCPUs (AMD EPYC).", "r²SCAN single point, 5 runs (9 atoms): from 11 s (81 k-points, spin-polarised) to 17 s (320 k-points, spin-polarised, light settings) on 4 vCPUs (AMD EPYC), summing to 65 s.", "r²SCAN relaxation (9 atoms, 320 k-points, 5 steps): 19 s on 4 vCPUs (AMD EPYC).", "r²SCAN relaxation (9 atoms, 648 k-points, 5 steps): 11 s on 16 vCPUs (AMD EPYC).", "r²SCAN single point with band energies (9 atoms, 320 k-points, bands at 150 k-points): 21 s on 4 vCPUs (AMD EPYC).", "Together these used 11 vCPU-minutes."]}}